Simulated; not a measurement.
{"formula": "FeCoRh6", "space_group": "P4/mmm", "property": "magnetic ground state among collinear orders", "method": {"name": "r²SCAN", "program": "dft", "known_error": "On metals of V to Ni other than oxides and halides in our tests, it told rightly whether a magnet has a net moment or is an antiferromagnet in 82 of 96, made strong magnets' net moments 14% too large on average, and gave moments to 13 of 22 that have no magnetic order. Its competing phases and elements may have used any of our builds. Put on one zero, their energies agreed within 0.13 meV per atom in nine of ten, but about one magnetic run in fifty ended in another state."}, "notes": ["The moments are spins alone, and a site's is that within a sphere whose radius is about 0.4 of its atom's shortest bond.", "A label such as Rh1 counts that element's sites, in the structure's order.", "Moments that are too large can reverse the polarisation's sign, as they do in iron.", "r²SCAN puts the magnetic metals Cr, Fe and Co too low in energy beside many of their compounds, so one that has been made can seem unstable, most of all where that element is among its competing phases.", "In our tests r²SCAN made most magnetic metals' net moments too large, a few by over half. A weak moment can be several times too large, and even a large one may not be real."], "caution": "Some of these results are doubtful; see the notes after them.", "structure": {"cell": {"a": 3.768, "c": 7.544}, "sites": [["Fe", "1a", 0, 0, 0], ["Co", "1b", 0, 0, 0.5], ["Rh", "1c", 0.5, 0.5, 0], ["Rh", "1d", 0.5, 0.5, 0.5], ["Rh", "4i", 0, 0.5, 0.2527]], "relaxed_in": "r²SCAN", "starting_structure": "a calculated one from the Alexandria database"}, "values": {"magnetic_order": "ferromagnetic", "kind_of_order_is_decided_in_this_method": true, "net_moment_μB_per_formula_unit": 8.1, "magnetisation_T": 0.88, "site_moments_μB": {"Fe": 3.39, "Co": 2.32, "Rh1": 0.43, "Rh2": 0.47, "Rh3": 0.46}, "spin_polarisation_at_fermi_level_percent": -20, "list_of_orders": [{"order": "parallel spins", "energy_meV_per_magnetic_atom": 0}, {"order": "spins opposed in none of the Fe–Fe pairs at 3.77 Å, none of the Co–Co pairs at 3.77 Å and half of the Co–Fe pairs at 3.78 Å", "energy_meV_per_magnetic_atom": 30}, {"order": "spins opposed in all of the Fe–Fe pairs at 3.77 Å, all of the Co–Co pairs at 3.77 Å and none of the Co–Fe pairs at 3.78 Å", "energy_meV_per_magnetic_atom": 54}, {"order": "Co opposed to Fe (spins opposed in none of the Fe–Fe pairs at 3.77 Å, none of the Co–Co pairs at 3.77 Å and all of the Co–Fe pairs at 3.78 Å)", "energy_meV_per_magnetic_atom": 72}]}, "ground_state": {"method": "r²SCAN", "program": "dft", "energy_above_hull_meV_per_atom": 29}, "notes_on_the_results": {"notes": ["By their coarse meshes of k-points, the list's energies can be several meV off.", "The polarisation is averaged over about 0.1 eV, and is negative since it favours the minority spin.", "This is the lowest state found from 13 collinear starts. The list's distances and energies, per Fe or Co atom, are from rougher runs with fewer k-points, on the structure relaxed from parallel spins. With the two compared states relaxed and with the full k-points, the best other state lies 26 meV per Fe or Co atom higher. The list leaves out further states, from +74 up."]}}